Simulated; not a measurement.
{"subject": "Segregation of O to the coincidence interface of Cu(111) with bcc Ta(110)", "series": ["Guests at the coincidence interface of Cu(111) with bcc Ta(110), in which the guest changes", "O at the interfaces of Cu (fcc), in which the other material or the faces that meet changes"], "method": "Plane-wave PAW r²SCAN, at a cutoff of 540 eV, with no spin–orbit coupling, zero-point energy or entropy. The periodic cell has 138 sites and one guest for every 0.78 nm² of the interface, 8.8 Å from its images. Its size is fixed, and its second interface, whose atoms are held, is 14.7 Å away across the Cu. The learned potential PET-MAD proposed forms at the interface from 104 starts. r²SCAN relaxed 7 of those forms, mostly the likeliest to be lowest. The perfect crystal, in a cell of 108 sites, was searched likewise. The starts had the guest both on sites and in holes, and an atom that it replaces goes to the perfect crystal. A guest beside a vacancy wasn't tried, and a large one may lie lower there. Nor was it tried on the sites of the Ta or inside that, where it may lie lower. Relaxations ran to 0.015 eV/Å, looser than the program's default, on 5 k-points with a Gaussian smearing of 0.25 eV. Each energy is a single point on 31 k-points, at a smearing of 0.15 eV, with a search for lower electronic states, extrapolated to no smearing. In those the program solves a few k-points and interpolates to the rest, which isn't its default, and the search's trials take a coarser mesh. The other cells' meshes are about as dense. The other methods are such single points on r²SCAN's lowest structures, scaled to their own volume of Cu: PBEsol (510 eV, lengths × 0.9964) and RPBE (510 eV, lengths × 1.0269). Neighbours are an element's atoms up to 1.25 times as far as its nearest. A segregation energy is a form's energy less that of the guest's lowest form in the perfect crystal, so a negative one means that the interface binds it. Whether the guest would dissolve or precipitate isn't tested.", "known_errors": "In our tests on 6 cases at interfaces, twice the area moved the lowest segregation energy by 0.04 eV on average (8% of the mean size, and at most 0.11 eV), and the change in the work of separation by 0.07 eV on average (8% of the mean size, and at most 0.18 eV). Harder searches on other potentials found a form over 0.05 eV lower, in the bulk or at the interface, in none of 20 random cases, and on the faces in 4 of 20. None of those tests had a compound wire or SiO2. ", "lab_check": "Too few measurements could be compared to pass or fail our segregation energies at interfaces. Against the only one, a loosely measured enthalpy at Al's interface with Al₂O₃, r²SCAN bound the guest too weakly, by 57% of the measured size.", "clean_interface": {"method": "r²SCAN", "surface_cells_of_wire_and_partner": [14, 10], "angle_between_their_shortest_lattice_vectors_deg": 10.2, "wire_strain_percent": 0, "partner_principal_strains_percent": [3.1, -2.7], "wire_thickness_A": 14.7, "partner_thickness_A": 9.2, "wire_atoms_in_a_full_layer": 14, "wire_atoms_added_at_the_interface": 0, "wires_outer_layers": [{"atoms": 14, "spacing_from_the_partners_first_layer_A": 2.31}], "pairs_across_the_interface": {"Cu-Ta": {"shortest_A": 2.53, "within_3.62_A": {"pairs_per_nm2": 58.1, "mean_A": 2.99}}}, "work_of_separation_J_m2": 3.49, "work_of_parting_one_layer_within_the_wire_J_m2": 3.08, "found_by": "learned potentials' searches over translations and the number of the wire's atoms, with the lowest forms relaxed in r²SCAN. The orientation and termination were chosen, and the interface was kept sharp."}, "in_the_perfect_crystal": [{"form": "interstitial", "r²SCAN": {"nearest_site_of_the_clean_cell_A": 1.79, "guest_to_neighbours_A": {"Cu": [1.96, 1.96, 1.96, 1.96, 1.97, 1.97]}, "guest_Voronoi_volume_A3": 7.6, "largest_move_of_the_host_A": 0.18, "guest_Bader_charge_e": -1.17}}, {"form": "in place of Cu", "r²SCAN": {"site_without_the_guest": {"neighbours": "12 Cu at a mean 2.53 Å", "Voronoi_volume_A3": 11.4}, "guest_off_that_site_A": 0.98, "guest_to_neighbours_A": {"Cu": [2.0, 2.0, 2.0, 2.01]}, "guest_Voronoi_volume_A3": 10.8, "largest_move_of_the_host_A": 0.07, "guest_Bader_charge_e": -1.06, "above_the_lowest_eV": 0.28}}], "at_the_interface": [{"form": "interstitial, 1.3 Å from the plane, towards the Ta", "such_places_per_nm2": 1.29, "r²SCAN": {"nearest_site_of_the_clean_cell_A": 1.64, "guest_to_neighbours_A": {"Ta": [2.05, 2.05, 2.1, 2.23, 2.26]}, "guest_Voronoi_volume_A3": 11.1, "largest_move_of_the_host_A": 0.42, "guest_Bader_charge_e": -1.39, "segregation_energy_eV": -4.23}}, {"form": "interstitial, 1.3 Å from the plane, towards the Ta", "such_places_per_nm2": 1.29, "r²SCAN": {"nearest_site_of_the_clean_cell_A": 1.61, "guest_to_neighbours_A": {"Ta": [2.05, 2.05, 2.1, 2.24, 2.26]}, "guest_Voronoi_volume_A3": 11.1, "largest_move_of_the_host_A": 0.45, "guest_Bader_charge_e": -1.39, "segregation_energy_eV": -4.22}}, {"form": "interstitial, 1.3 Å from the plane, towards the Ta", "such_places_per_nm2": 1.29, "r²SCAN": {"nearest_site_of_the_clean_cell_A": 1.68, "guest_to_neighbours_A": {"Ta": [2.05, 2.05, 2.1, 2.23, 2.26]}, "guest_Voronoi_volume_A3": 11.1, "largest_move_of_the_host_A": 0.39, "guest_Bader_charge_e": -1.39, "segregation_energy_eV": -4.21}}, {"form": "interstitial, 1.3 Å from the plane, towards the Ta", "such_places_per_nm2": 1.29, "r²SCAN": {"nearest_site_of_the_clean_cell_A": 1.64, "guest_to_neighbours_A": {"Ta": [2.05, 2.05, 2.1, 2.24, 2.25]}, "guest_Voronoi_volume_A3": 11.1, "largest_move_of_the_host_A": 0.43, "guest_Bader_charge_e": -1.39, "segregation_energy_eV": -4.2}}, {"form": "interstitial, 1.3 Å from the plane, towards the Ta", "such_places_per_nm2": 1.29, "r²SCAN": {"nearest_site_of_the_clean_cell_A": 1.69, "guest_to_neighbours_A": {"Ta": [2.04, 2.04, 2.1, 2.23, 2.23]}, "guest_Voronoi_volume_A3": 11.0, "largest_move_of_the_host_A": 0.48, "guest_Bader_charge_e": -1.39, "segregation_energy_eV": -4.01}}, {"form": "interstitial, 1.3 Å from the plane, towards the Ta", "such_places_per_nm2": 1.29, "r²SCAN": {"nearest_site_of_the_clean_cell_A": 1.67, "guest_to_neighbours_A": {"Ta": [2.04, 2.04, 2.1, 2.23, 2.23]}, "guest_Voronoi_volume_A3": 10.9, "largest_move_of_the_host_A": 0.43, "guest_Bader_charge_e": -1.39, "segregation_energy_eV": -3.99}}], "lowest_form": {"segregation_energy_eV": {"r²SCAN": -4.23, "PBEsol": -4.31, "RPBE": -4.03}, "agreement": "The methods agree on the sign. In r²SCAN, PBEsol and RPBE the interface binds the guest. They span 0.28 eV, or 6% of the largest."}, "cohesion": {"method": "The cell is parted between its two materials by 13 Å of vacuum, with a dipole correction, and relaxed. The change in the work of separation is the guest's energy on the faces less that in its lowest form at the interface (Rice and Wang's measure), so a positive one strengthens it and a negative one embrittles it. This is ideal brittle parting, with no plasticity, and it matters only as far as the guest gathers there. r²SCAN relaxed 3 of the potential's forms on the faces. The two materials stay joined at the cell's second interface.", "lab_check": "This sort missed its lab check, of the sign of a guest's effect on adhesion. With the guest in the lowest form that counted on either face, r²SCAN (in some cases r²SCAN+rVV10) had the right sign in 12 of 13 cases where it lowers a measured adhesion, and in 6 of 11 where it raises one (3 of 11 before we found values on oxides' faces unsound, and stopped counting them). With the guest kept on the wire's face those were 9 of 13 and 9 of 11. Most of the measurements are loose, and a bare face can be far more reactive than a real one.", "doubts": ["Some of these results are doubtful; see the notes after them."], "with_the_guest_on_the_face_of_the_wire": {"form": "added, 1.2 Å beyond the outermost plane of the face of Cu", "r²SCAN": {"guest_to_neighbours_A": {"Cu": [1.87, 1.87, 1.87]}, "largest_move_of_the_host_A": 0.16, "guest_Bader_charge_e": -1.01, "change_in_work_function_eV": 0.26, "segregation_energy_eV": -1.87}, "change_in_work_of_separation_eV_per_guest": {"r²SCAN": 2.36, "PBEsol": 2.3, "RPBE": 2.21}, "at_this_coverage": {"r²SCAN": {"J_m2": 0.49, "percent_of_the_clean_work": 14.0}}, "agreement": "The methods agree on the sign. In r²SCAN, PBEsol and RPBE it raises the work of this parting, which isn't the easiest. They span 0.15 eV, or 6% of the largest."}, "with_the_guest_on_the_face_of_the_other_material": {"form": "added, 1.1 Å beyond the outermost plane of the face of Ta", "r²SCAN": {"guest_to_neighbours_A": {"Ta": [2.04, 2.05, 2.07]}, "largest_move_of_the_host_A": 0.24, "guest_Bader_charge_e": -1.27, "change_in_work_function_eV": -0.15, "segregation_energy_eV": -5.2}, "change_in_work_of_separation_eV_per_guest": {"r²SCAN": -0.96, "PBEsol": -0.87, "RPBE": -0.97}, "at_this_coverage": {"r²SCAN": {"J_m2": -0.2, "percent_of_the_clean_work": -5.7}}, "agreement": "The methods agree on the sign. In r²SCAN, PBEsol and RPBE it lowers the work of separation of the interface. They span 0.10 eV, or 10% of the largest."}, "notes_on_the_results": {"doubts": ["The clean Cu parts more easily within itself, so this isn't where the joint would break, and its own atoms may also gain by staying on the other face."]}}, "structure": {"about": "The lowest form at the interface, relaxed in r²SCAN, in Å, from the guest outwards. The interface is normal to z.", "cell": [[7.585, 4.379, 0.0], [-2.528, 8.758, 0.0], [0.913, 1.747, 23.986]], "atoms": "O 0.00 0.00 0.00; Ta 1.96 0.53 -0.28; Ta -1.95 -0.54 -0.34; Ta 0.04 0.02 2.10; Ta 0.70 -2.12 -0.12; Ta -0.65 2.16 -0.19; Cu 1.00 -0.26 -2.66; Cu -1.42 -0.12 -2.79; Cu -0.10 1.99 -2.69; Cu -0.41 -2.46 -2.43; Ta -0.98 -2.63 2.15; Ta 1.07 2.65 2.10; Ta -2.24 1.76 2.13; Ta 2.31 -1.74 2.17; Ta -3.26 -0.87 2.12; Cu 2.31 1.97 -2.59; Cu 2.28 -2.33 -2.35; Cu -2.60 2.06 -2.37; Ta 3.35 0.88 2.16; Ta -2.64 -3.20 -0.18; Ta -3.91 1.40 -0.16; Ta 3.92 -1.39 -0.14; Ta 2.70 3.16 -0.22; Cu 3.52 -0.12 -2.47; Cu -2.82 -2.25 -2.58; Cu -3.92 -0.11 -2.50; Ta -1.60 -0.43 4.43; Ta 1.72 0.45 4.45; Cu -0.22 0.55 -4.75; Ta -0.29 -4.78 -0.13; Ta 0.35 4.81 -0.17; Ta -0.57 2.19 4.42; Cu 1.15 4.11 -2.54; Cu 0.97 -1.72 -4.58; Ta 0.68 -2.16 4.48; Ta -1.22 4.39 2.14; Cu -1.52 -1.67 -4.67; Cu 2.28 0.54 -4.65; Cu 1.15 -4.53 -2.33; Cu -2.80 0.58 -4.66; Cu -1.62 -4.66 -2.40; Cu -1.52 2.74 -4.57; Cu 1.05 2.75 -4.70; Cu 4.79 -2.46 -2.45; Cu -0.28 -3.90 -4.48; Cu 3.51 -1.65 -4.51; Ta -2.59 -3.06 4.47; Ta -1.96 -5.25 2.17; Ta -3.85 1.34 4.44; Ta 2.72 3.08 4.42; Ta 2.05 5.27 2.14; Ta 3.98 -1.31 4.50; Cu 2.27 -3.85 -4.50; Cu -4.05 -1.61 -4.65; Ta -0.31 -4.79 4.48; Cu -2.80 -3.84 -4.55; Ta 0.43 4.82 4.46; Ta 0.07 0.05 6.72; Cu -0.28 -0.94 -6.71; Cu 1.00 1.27 -6.75; Cu -1.56 1.28 -6.70; Cu 2.22 -0.94 -6.63; Cu 2.28 4.92 -4.60; Ta -2.18 1.76 6.69; Ta 1.10 2.64 6.71; Ta -0.94 -2.58 6.79; Cu -2.81 -0.91 -6.71; Cu 0.94 -3.15 -6.60; Ta 2.35 -1.75 6.77; Ta -3.23 -0.86 6.69; Cu -0.31 3.45 -6.65; Cu -1.56 -3.14 -6.64; Ta 3.34 0.88 6.73; Cu 3.51 1.27 -6.68; Cu -1.54 -6.05 -4.50; Cu 2.25 3.47 -6.72; Cu -4.10 1.27 -6.66; Cu 3.46 -3.12 -6.61; Ta -1.17 4.38 6.74; Cu -0.33 -5.32 -6.60; Ta 2.12 5.24 6.74; Ta -1.91 -5.26 6.80; Cu 0.94 -0.20 -8.77; Cu -1.58 -0.19 -8.77; Cu -2.85 -5.32 -6.59; Cu -0.32 1.99 -8.75; Cu -0.34 -2.40 -8.72; Cu -0.71 1.62 8.93; Cu -1.89 -0.58 8.91; Cu 0.54 -0.78 9.12; Cu 2.16 -2.40 -8.67; Cu 1.75 1.43 8.99; Cu 2.22 2.00 -8.78; Cu 3.44 -0.20 -8.69; Cu -2.87 1.98 -8.71; Cu -2.85 -2.38 -8.74; Cu 3.02 -0.61 9.09; Cu -4.11 -0.19 -8.76; Cu -3.53 1.44 8.91; Cu 1.63 -2.92 9.10; Cu 0.92 4.17 -8.71; Cu -0.79 -2.92 9.30; Cu 0.42 3.81 9.01; Cu 0.90 -4.60 -8.68; Cu -1.62 -4.59 -8.68; Cu -2.25 3.61 9.00; Cu 2.89 3.63 8.93; Cu 4.40 1.62 8.99; Cu -2.16 -5.00 9.31; Cu -0.36 0.53 -10.84; Cu 0.88 -1.67 -10.80; Cu -1.64 -1.65 -10.81; Cu 1.59 6.01 9.15; Cu 2.17 0.54 -10.84; Cu 0.50 0.80 11.09; Cu 0.90 2.71 -10.81; Cu -1.64 2.70 -10.76; Cu -2.89 0.53 -10.82; Cu -2.03 0.84 11.00; Cu -0.77 -1.36 11.18; Cu 3.38 -1.67 -10.71; Cu -2.89 -6.78 -8.67; Cu 1.77 -1.41 11.18; Cu -0.40 -3.87 -10.75; Cu -0.77 2.99 11.07; Cu 3.05 0.83 11.12; Cu 2.12 -3.88 -10.71; Cu -3.27 -1.34 11.04; Cu 1.75 2.99 11.06; Cu -4.14 -1.64 -10.86; Cu -2.92 -3.83 -10.75; Cu 0.49 -3.63 11.23; Cu -2.06 -3.55 11.28; Cu 2.14 4.89 -10.75; Cu -3.32 2.96 11.17; Cu 4.25 -1.39 11.27; Cu 0.47 5.17 11.18; Cu -1.66 -6.06 -10.72; Cu 3.00 5.17 11.09"}, "run_times": ["relaxations with the learned potential PET-MAD, which propose the guest's sites, 3 runs (108 to 138 atoms): 90 to 350 s each on 16 vCPUs (AMD EPYC, Intel Xeon).", "r²SCAN relaxation, 5 runs (108 to 138 atoms): 102 to 391 s each on 8 vCPUs (AMD EPYC).", "r²SCAN single point, with a search for lower electronic states, in the DFT code, 11 runs (108 to 139 atoms): 39 to 116 s each on one H200.", "PBEsol stresses of the perfect crystal, for its lattice, in the DFT code (1 atoms): 4 s on 16 vCPUs (AMD EPYC).", "PBEsol single point, with a search for lower electronic states, in the DFT code, 6 runs (108 to 139 atoms): 24 to 44 s each on one H200.", "RPBE stresses of the perfect crystal, for its lattice, in the DFT code (1 atoms): 5 s on 16 vCPUs (AMD EPYC).", "RPBE single point, with a search for lower electronic states, in the DFT code, 7 runs (108 to 139 atoms): 30 to 52 s each on one H200.", "r²SCAN relaxation, 7 runs (138 to 139 atoms): 227 to 324 s each on 16 vCPUs (AMD EPYC).", "r²SCAN relaxation, 7 runs (138 to 139 atoms): 19 to 32 s each on one H200.", "r²SCAN single point, with a search for lower electronic states, in the DFT code (138 atoms): 1,461 s on 16 vCPUs (AMD EPYC).", "r²SCAN single point, with a search for lower electronic states, in the DFT code (139 atoms): 115 s on one H100.", "PBEsol single point, with a search for lower electronic states, in the DFT code (139 atoms): 53 s on one H100."]}